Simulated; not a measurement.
{"formula": "Na2ZnCl4", "space_group": "Pnma", "property": "surface energy and band edges", "of": {"face": "(0 1 0)", "terminations": ["half a plane of Na, with Cl at 0.21 Å beneath it as cut", "half a plane of Na, with Cl at 0.20 Å beneath it as cut"]}, "method": {"name": "r²SCAN on a slab, with HSE06 for the band edges that are marked so", "program": "our DFT code", "known_error": "In our tests on ten faces, ionisation energies were on average 0.4 eV off in HSE06 and 0.8 in r²SCAN, and up to 1.1 and 1.7 too low (MgO), and seven faces' affinities 0.3 and 0.4 eV off on average, and up to 0.9 and 1.2; the surface energy is untested."}, "notes": ["The band edges are the crystal's own, and leave out the face's states in the gap, which either side may hold.", "The cut leaves half of one plane on each side, and a face that ends in a whole plane can have very different values.", "The cut breaks 11.5 Na–Cl (2.77 to 2.81 Å) bonds per nm², for the two new faces together.", "The slab's two sides differ, so its energy and stress are their means, and any pair of numbers is in the order of the terminations.", "The slab is bare and stoichiometric. A learned potential (PET-OMat) chose its cut and starting positions, from which r²SCAN relaxed it, with its middle held. A reconstruction may have been missed.", "The remaining notes are on the crystal's structure and ground state.", "The gap of a halide in r²SCAN is typically 25 to 35% too narrow, by our tests."], "caution": "The crystal's structure or ground state is in some doubt; see the notes after the results.", "values": {"mean_surface_energy_J_per_m2": 0.25, "ionisation_energy_eV": [7.32, 7.26], "electron_affinity_eV": [1.98, 1.91], "ionisation_energy_hse06_eV": [7.95, 7.89], "electron_affinity_hse06_eV": [1.82, 1.75], "filled_surface_states_above_valence_top_eV": 0.68, "mean_tensile_surface_stress_averaged_over_directions_N_per_m": 0.0, "outer_atoms_move_out_from_slab_middle_A": [{"Na": -0.18}, {"Na": -0.1}]}, "structure": {"cell": {"a": 13.672, "b": 8.025, "c": 6.385}, "sites": [["Na", "4a", 0, 0, 0], ["Na", "4c", 0.23, 0.25, 0.4912], ["Zn", "4c", 0.4085, 0.25, 0.9116], ["Cl", "4c", 0.0623, 0.25, 0.7322], ["Cl", "4c", 0.4085, 0.25, 0.2626], ["Cl", "8d", 0.1656, 0.5255, 0.2595]], "relaxed_in": "r²SCAN", "starting_structure": "a calculated one from the Materials Project", "slab": {"atoms": 168, "thickness_A": 24.1, "surface_cell": {"a": 12.77, "b": 13.67, "gamma": 90.0}}}, "ground_state": {"method": "r²SCAN", "program": "our DFT code", "energy_above_hull_meV_per_atom": 0, "magnetic_order": "none"}, "notes_on_the_results": {"notes": ["Another cut of this face gives 0.26 J/m².", "The remaining notes are on the crystal's structure and ground state.", "Only estimates put some other structures of this formula higher, so one may still be lower. They rest partly on a stored DFT result in ABINIT's r²SCAN, shifted by a fit to the scale of our DFT code's r²SCAN, and partly on structures that a learned potential relaxed, and DFT didn't."]}, "run_times": {"this_property": ["The learned potential PET-OMat, first guess at the structure, which DFT may not use (28 atoms): 9 s on 4 vCPUs (Intel Xeon).", "The learned potential PET-OMat, screening and relaxations of candidate slabs, 3 runs (at most 128 atoms): from 2.0 min (1 face) to 9.0 min (13 faces) on 16 vCPUs, summing to 14 min.", "Our DFT code, r²SCAN relaxation in a fixed cell, 8 runs (cell with vacuum): from 18 s (28 atoms, 6 k-points, 6 steps) to 3.2 min (168 atoms, 4 k-points, 5 steps) on 16 vCPUs, summing to 10 min.", "Our DFT code, r²SCAN single point, 7 runs: from 25 s (28 atoms, 24 k-points) to 48 s (28 atoms, 12 k-points, cell with vacuum) on 4 vCPUs (AMD EPYC), summing to 3.8 min.", "Our DFT code, r²SCAN single point, 10 runs: from 13 s (56 atoms, 12 k-points) to 2.0 min (168 atoms, 4 k-points, cell with vacuum) on 16 vCPUs (AMD EPYC), summing to 8.5 min.", "Our DFT code, r²SCAN single point with band energies, 4 runs (cell with vacuum): from 46 s (56 atoms, 12 k-points, bands at 16 k-points) to 6.3 min (168 atoms, 4 k-points, bands at 12 k-points) on 16 vCPUs (AMD EPYC), summing to 12 min.", "Our DFT code, r²SCAN single point with band energies, 2 runs (28 atoms, bands at 1 k-point): 15 s (8 k-points) and 18 s (18 k-points) on 4 vCPUs (AMD EPYC).", "Our DFT code, HSE06 single point, 5 runs: from 20 s (28 atoms, 8 k-points) to 2.1 min (112 atoms, 1 k-point, cell with vacuum) on 16 vCPUs (AMD EPYC), summing to 4.7 min.", "Together these used 14 vCPU-hours.", "These runs were for 4 cuts of its faces together."]}}